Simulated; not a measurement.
{"formula": "Mg6GaSn", "space_group": "Amm2", "property": "relaxed structure and formation energy", "method": {"name": "r²SCAN", "program": "dft", "known_error": "On alloys and other crystals with few anions or none in our tests, it missed measured formation enthalpies by 0.05 eV per atom and volumes by 1.5% on average. Its competing phases and elements may have used any of our builds. Put on one zero, their energies agreed within 0.13 meV per atom in nine of ten, but about one magnetic run in fifty ended in another state."}, "notes": ["A learned potential took the relaxation's first steps, and DFT finished it. No distortion of lower symmetry was looked for, except any that an order of spins or orbitals brings, so the crystal may be unstable against one.", "The values with spin–orbit coupling rest on a further run, with no atom moved. All the others leave it out.", "The hull is built from a list of measured and predicted phases of these elements, in the same method. Most of those were relaxed by a learned potential and then loosely by DFT, which in a few left the potential's cell as it was.", "The states at the Fermi level are averaged over about 0.1 eV.", "A label such as Mg1 counts that element's sites, in the structure's order.", "The formation energy is relative to hcp Mg, α-Ga and grey Sn.", "The relaxed crystal is itself among the listed phases, one from the Materials Project.", "r²SCAN puts grey tin, the reference for Sn, about 0.1 eV per atom too far below white tin, the metal (against the real difference in Mehl et al., arXiv:2010.07168). So a metal's formation energy can be about 0.1 eV too high for each Sn atom, as our fit to measured intermetallics also finds, with a wide scatter. That changes its energy above the hull only where elemental Sn is a competing phase."], "values": {"formation_energy_eV_per_atom": -0.049, "energy_above_hull_meV_per_atom": 111, "cohesive_energy_eV_per_atom": 2.09, "band_gap_eV": 0.0, "states_at_fermi_level_per_eV_per_atom": 0.35, "unenhanced_sommerfeld_coefficient_mJ_per_K2_per_mol_of_atoms": 0.84, "density_g_per_cm3": 3.21, "volume_Å3_per_atom": 21.62, "magnetic_order": "none", "formation_energy_with_spin_orbit_eV_per_atom": -0.048, "band_gap_with_spin_orbit_eV": 0.0, "states_at_fermi_level_with_spin_orbit_per_eV_per_atom": 0.35, "dimensions_of_bonding": 3, "is_polar": true, "nearest_neighbours_Å": {"Mg–Mg": 3.06, "Mg–Ga": 3.08, "Mg–Sn": 3.11}, "neighbours": {"Mg1": "10 Mg at 3.06 to 3.20 Å and 2 Ga at 3.08 Å [anticuboctahedron]", "Mg2": "10 Mg (6 at 3.11, 2 at 3.13 and 2 at 3.20 Å) and 2 Sn at 3.11 Å [anticuboctahedron]", "Mg3": "8 Mg at 3.06 to 3.31 Å, 2 Ga at 3.08 Å and 2 Sn at 3.13 Å [anticuboctahedron]", "Mg4": "2 Ga at 3.10 and 3.14 Å, 8 Mg at 3.11 to 3.21 Å and 2 Sn at 3.11 and 3.12 Å [anticuboctahedron]", "Ga": "10 Mg (6 at 3.08, 2 at 3.10 and 2 at 3.14 Å) and 2 Sn at 3.20 Å [anticuboctahedron]", "Sn": "10 Mg (4 at 3.11, 2 at 3.12 and 4 at 3.13 Å) and 2 Ga at 3.20 Å [anticuboctahedron]"}, "lowest_mixture_of_other_formulas": [{"formula": "Mg5Ga2", "space_group": "Ibam", "share_of_atoms": 0.438, "formation_energy_eV_per_atom": -0.142, "structure_is_from": "the Materials Project"}, {"formula": "Mg2Sn", "space_group": "Fm-3m", "share_of_atoms": 0.375, "formation_energy_eV_per_atom": -0.26, "structure_is_from": "the Materials Project"}, {"formula": "Mg", "share_of_atoms": 0.188}], "energy_above_that_mixture_meV_per_atom": 111}, "structure": {"cell": {"a": 5.043, "b": 6.408, "c": 10.704}, "sites": [["Mg", "2a", 0, 0, 0], ["Mg", "2a", 0, 0, 0.4985], ["Mg", "4d", 0, 0.2416, 0.2467], ["Mg", "4e", 0.5, 0.2503, 0.9178], ["Ga", "2b", 0.5, 0, 0.1658], ["Sn", "2b", 0.5, 0, 0.6685]], "relaxed_in": "r²SCAN", "before_relaxation": {"source": "a calculated one from the Alexandria database", "space_group": "Amm2", "cell": {"a": 4.977, "b": 6.538, "c": 10.865}, "sites": [["Mg", "2a", 0, 0, 0], ["Mg", "2a", 0, 0, 0.4973], ["Mg", "4d", 0, 0.2397, 0.2471], ["Mg", "4e", 0.5, 0.2497, 0.9182], ["Ga", "2b", 0.5, 0, 0.1657], ["Sn", "2b", 0.5, 0, 0.6681]]}}, "notes_on_the_results": {"notes": ["Another structure of this formula, one from Alexandria in space group P4/mmm, lies 63 meV per atom below the crystal. That structure has a formation energy of −0.111 eV per atom and 21.0 Å³ per atom, and is listed with 8 atoms in its primitive cell. On its own mesh of k-points, that structure's gap is zero in r²SCAN.", "No moments survive from a start with parallel spins."]}, "run_times": {"relaxation_and_ground_state": ["The learned potential PET-MAD, first guess at the structure, which DFT may not use (8 atoms): 14 s on 4 vCPUs (Intel Xeon).", "r²SCAN single point, 4 runs (8 atoms): from 16 s (192 k-points, light settings) to 36 s (480 k-points) on 4 vCPUs (Intel Xeon), summing to 1.9 min.", "r²SCAN relaxation, 2 runs (8 atoms): 9 s (252 k-points, 7 steps) and 32 s (480 k-points, 12 steps) on 16 vCPUs.", "r²SCAN single point with band energies (8 atoms, 240 k-points, bands at 211 k-points): 15 s on 16 vCPUs (Intel Xeon).", "r²SCAN single point with density of states (8 atoms, 126 k-points, 1,008-point k-mesh for the density of states): 12 s on 16 vCPUs (Intel Xeon).", "r²SCAN+SOC single point with density of states (8 atoms, 126 k-points, 1,008-point k-mesh for the density of states): 14 s on 16 vCPUs (AMD EPYC).", "Together these used 30 vCPU-minutes."]}}